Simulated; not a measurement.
{"formula": "Sr2Co(SeO3)3", "space_group": "P-1", "property": "lattice thermal conductivity", "of": {"temperature_K": 600}, "method": {"name": "the phonons' Boltzmann equation with three-phonon, four-phonon and isotope scattering but none by spins, and wave-like tunnelling between branches, on forces from r²SCAN+U", "program": "The DFT code, phono3py 4.13 and FourPhonon 1.3, with our own scripts for the force constants", "known_error": "In our tests near 300 K, some in PBEsol, crystals that were too anharmonic for this method or had imaginary modes came out at 0.3 to 4 times the measured value."}, "notes": ["The crystal is taken as perfectly ordered, and any mixing of its elements on one kind of site, as in a solid solution, would usually lower the conductivity, and greatly if their masses differ widely.", "The forces are those of the antiferromagnetic state that was calculated, at 0 K. Heat that the spins carry is left out, and so is their scattering of phonons. That scattering would lower the lattice's part, above all where the spins are disordered. In our test at 300 K, MnF₂, MnO and MnTe, and NiO and Fe₂O₃ with a U, came out at 0.7 to 1.4 times their measured conductivities, but Cr₂O₃ at 3.4 times.", "An element's sites are numbered in the order in which the structure lists them.", "Wavevectors q are in the reciprocal axes of the conventional cell.", "The remaining notes are on the crystal's structure and ground state.", "In our tests on oxides, the gap in r²SCAN with a U missed measured ones by 0.5 eV on average, and was about as often too wide as too narrow.", "r²SCAN+U can choose the wrong magnetic order, or give one to a crystal that really has none."], "caution": "Some of these results are doubtful; see the notes after them.", "structure": {"cell": {"a": 7.343, "b": 7.659, "c": 8.749, "alpha": 103.37, "beta": 105.59, "gamma": 95.42}, "sites": [["Sr", "2i", 0.1262, 0.4845, 0.3053], ["Sr", "2i", 0.2539, 0.9106, 0.1102], ["Co", "2i", 0.4037, 0.6637, 0.745], ["Se", "2i", 0.134, 0.9162, 0.7048], ["Se", "2i", 0.2652, 0.3642, 0.9135], ["Se", "2i", 0.4027, 0.2102, 0.5427], ["O", "2i", 0.013, 0.1258, 0.1825], ["O", "2i", 0.0254, 0.2965, 0.8551], ["O", "2i", 0.1318, 0.6989, 0.5954], ["O", "2i", 0.2693, 0.5896, 0.9106], ["O", "2i", 0.3272, 0.3676, 0.116], ["O", "2i", 0.3356, 0.4204, 0.568], ["O", "2i", 0.3517, 0.9456, 0.8504], ["O", "2i", 0.3736, 0.7506, 0.3279], ["O", "2i", 0.4393, 0.1799, 0.3556]], "relaxed_in": "r²SCAN+U (U = 2.3 eV on Co)", "starting_structure": "a calculated one from the Materials Project"}, "values": {"conductivity_W_per_m_K": null}, "ground_state": {"method": "r²SCAN+U", "program": "dft", "energy_above_hull_meV_per_atom": 0, "magnetic_order": "antiferromagnetic"}, "notes_on_the_results": {"notes": ["Those differ slightly, which adds to the error of any difference between the runs, and can by itself fail a check.", "The conductivity isn't settled, since at 600 K the calculated widths of its phonons are on average 9.3% of their frequencies, and we trust this perturbation theory only up to 8%. The fitted force constants give no imaginary phonon.", "The solution itself came to 0.91 W/(m K), as a mean over directions. That and the figures below may be far off, and count as no values. In our tests, crystals that were too anharmonic mostly came out at 0.4 to 0.9 times their measured conductivities, but CuI at 4 times. The force constants were fitted to the forces in 64 randomly displaced supercells, with Born charges found by perturbation theory with PBEsol+U, on the crystal as relaxed in that, with a U of 3.32 eV on Co.", "By direction, the solution came to 0.87 W/(m K) along a, 0.85 along b and 1.01 along c, and its principal values are 0.82, 0.87 and 1.04. The lowest lies 22° from the normal to a and c.", "The heat capacity is 2.54 MJ/(m³ K). In displacements as large as classical thermal motion's, the cubic forces are 23% of the harmonic ones. The strongest bonds set that figure, which says little of a loosely held atom. Over all the modes, most of which carry little heat, the phonons' widths are on average 9.3% of their frequencies. Four-phonon collisions make 24% of the scattering of those that carry the heat.", "Half of the heat is carried by phonons below 38 cm⁻¹, and nine tenths below 126, in a spectrum that reaches 846 and whose widest gap runs from 489 to 677. Half is carried by free paths of over 8.0 nm, in modes that hold 0.45% of the heat capacity. Half is carried by phonons that are faster than 2.2 km/s, and half by those that live longer than 3.0 ps. These medians follow whichever modes still carry the heat, so more scattering can raise them.", "By frequency, in steps of 25 cm⁻¹ from zero, the shares of the heat are 25, 46, 10, 6, 4, 2, 1, 1 and 1%, with 5% above 225. By branch, counted from the lowest at each wavevector, the first 6 carry 29, 30, 17, 2, 1 and 1%, and the other 84 together 20%.", "These are the 8 modes with the largest shares of the heat on this mesh of 175 wavevectors, each with its number of equivalent wavevectors, its frequency, speed and lifetime, and their joint share: branch 1 at q = (0, 0, 1/5), ×2, 19 cm⁻¹, 2.2 km/s, 17 ps, 3.9%; branch 2 at q = (1/7, 0, 0), ×2, 18 cm⁻¹, 2.7 km/s, 12 ps, 3.2%; branch 3 at q = (1/7, 0, 0), ×2, 27 cm⁻¹, 4.0 km/s, 5.2 ps, 2.9%; branch 3 at q = (0, 1/5, 0), ×2, 37 cm⁻¹, 3.9 km/s, 3.5 ps, 2.7%; branch 1 at q = (0, 1/5, 0), ×2, 19 cm⁻¹, 2.2 km/s, 10 ps, 2.5%; branch 2 at q = (0, 0, 1/5), ×2, 23 cm⁻¹, 2.8 km/s, 6.9 ps, 2.4%; branch 1 at q = (1/7, 0, −1/5), ×2, 17 cm⁻¹, 2.2 km/s, 12 ps, 2.3%; branch 1 at q = (1/7, 0, 0), ×2, 14 cm⁻¹, 2.1 km/s, 13 ps, 2.1%. The modes nearest Γ also stand for the longer waves that the mesh misses, so their shares, and those of the lowest frequencies, depend on the mesh. The four-phonon rates are sampled at random, so the lifetime and share of a mode that is scattered mostly that way can be far off.", "It would be 17% higher without four-phonon scattering, the same with one isotope of each element, and the same by relaxation times, which treat every collision as resisting the flow. Tunnelling between modes gives 54% of it, or 0.49 W/(m K), which is left out of the shares of the heat above. Our own correction for the longest sound waves, which phono3py's mesh samples poorly, gives 9% of the conductivity. In grains of 100 nm, whose walls scatter every phonon, it is 0.86 W/(m K), or 95% as much. That includes 0.49 W/(m K) of tunnelling, which was calculated again with the walls' scattering added to the modes' widths. Of the heat in those grains, tunnelling aside, half is carried below 39 cm⁻¹ and nine tenths below 137, and the lowest three branches carry 73%. With tunnelling, the conductivity within such a grain is 0.83 W/(m K) along a, 0.81 along b and 0.96 along c. Tunnelling isn't calculated again for the mean values without four-phonon scattering and with one isotope of each element, but is held at 0.49 W/(m K).", "By the fitted force constants, the lowest optical mode at Γ is 59 cm⁻¹, with 36% of its kinetic energy on O (10% on O2), 35% on Se (18% on Se1 and 13% on Se2) and 24% on Sr (22% on Sr1); and the lowest mode of the waves that double the cell, at q = (0, 0, 1/2), is 38 cm⁻¹, with 35% of its kinetic energy on Se (19% on Se2), 34% on Sr (23% on Sr2 and 11% on Sr1) and 22% on O. Under 40 cm⁻¹ the fit can be off by tens of cm⁻¹, and can hide a weak instability. A mode can be low because its atoms are heavy, so these shares needn't show which atom is held most loosely.", "At 600 K its phonons are strongly damped. Heat then also shifts their frequencies, which is left out, and can change the value by a third or more.", "A separate calculation of its harmonic spectrum, by frozen waves, found no imaginary mode at its own wavevectors."]}, "run_times": {"this_property": ["Drawing of randomly displaced supercells: 13 s on 4 vCPUs (AMD EPYC).", "r²SCAN+U single point, 65 runs (spin-polarised): from 1.8 min (180 atoms, 1 k-point) to 35 min (300 atoms, 2 k-points) on 16 vCPUs (AMD EPYC), summing to 12 h.", "r²SCAN+U single point, 2 runs (300 atoms, 2 k-points, spin-polarised): 17 to 28 min each on 32 vCPUs.", "r²SCAN+U single point, with its SCF unconverged, 4 runs (spin-polarised): from 41 min (180 atoms, 2 k-points) to 99 min (300 atoms, 1 k-point) on 16 vCPUs (AMD EPYC), summing to 4.2 h.", "r²SCAN+U single point, with its SCF unconverged, 4 runs (300 atoms, 2 k-points, spin-polarised): 67 min to 2.2 h each on 32 vCPUs (AMD EPYC), summing to 6.6 h.", "r²SCAN+U single point, 4 runs (spin-polarised): from 32 min (240 atoms, 1 k-point) to 85 min (300 atoms, 1 k-point) on 32 vCPUs (Intel Xeon), summing to 4.2 h.", "r²SCAN+U single point, unfinished (240 atoms, 2 k-points, spin-polarised): 5.0 h on 16 vCPUs (AMD EPYC).", "r²SCAN+U single point, out of memory, 2 runs (300 atoms, 2 k-points, spin-polarised): 27 to 36 s each on 32 vCPUs (AMD EPYC).", "PBEsol+U single point, 3 runs (60 atoms, spin-polarised): from 19 s (12 k-points) to 80 s (60 k-points) on 16 vCPUs (AMD EPYC), summing to 2.2 min.", "PBEsol+U search for the lowest filling of the orbitals (60 atoms, 4 k-points, spin-polarised, light settings): 70 s on 16 vCPUs (AMD EPYC).", "PBEsol+U relaxation (60 atoms, 12 k-points, spin-polarised, 7 steps): 51 s on 16 vCPUs (AMD EPYC).", "PBEsol+U single point with band energies, 2 runs (60 atoms, 60 k-points, spin-polarised): 82 s (bands at 15 k-points) and 2.5 min (bands at 69 k-points) on 16 vCPUs (AMD EPYC).", "PBEsol+U DFPT permittivity and Born charges with their ground state (60 atoms, 24 k-points, 64-point k-mesh for the field's response in a reduced basis, spin-polarised): 33 min on 32 vCPUs (Intel Xeon).", "phono3py and FourPhonon, phonon Boltzmann transport with three-phonon scattering and randomly sampled four-phonon processes, after a fit of force constants to given forces (30 atoms, 175 three-phonon q-points): 43 min on 32 vCPUs (AMD EPYC).", "Together these used 743 vCPU-hours."]}}